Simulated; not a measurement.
{"formula": "LiBr", "space_group": "Fm-3m", "property": "the optical frequencies, with the atoms that move in each", "method": {"name": "lattice dynamics at Γ, starting from the crystal as relaxed in MS2", "program": "VASP 6.6.1", "run_in": "MS2", "as_run": ["VASP calculated the vibrations at Γ from displacements in MS2, for the relaxed crystal."], "in_general": "The harmonic frequencies at the zone centre of the primitive cell are calculated in the ground state's own method and magnetic order, for a metal or an insulator. They leave out the longitudinal shift, anharmonicity and the rest of the zone, so they can't show that a crystal is stable. Against 15 or more crystals' measurements, r²SCAN's and HSE06's highest frequency was typically 2 or 3% off, more if soft. Our DFT code gives the force constants, or VASP the forces on displaced atoms, from which our own scripts take them. The scripts impose the crystal's symmetry and the acoustic sum rule, and find the modes."}, "notes": ["VASP calculated the vibrations at Γ from displacements in MS2, for the relaxed crystal."], "structure": {"cell": {"a": 5.432}, "sites": [["Li", "4a", 0, 0, 0], ["Br", "4b", 0.5, 0.5, 0.5]], "relaxed_in": "MS2", "starting_structure": "a measured one from the Crystallography Open Database"}, "values": {"lowest_optical_vibration_at_Γ_in_cm⁻¹": 153, "highest_vibration_at_Γ_without_the_longitudinal_shift_in_cm⁻¹": 153}, "notes_on_the_results": {"notes": ["Optical vibrations at Γ in cm⁻¹: 153 (×3). Its kinetic energy is 92% Li. In a polar crystal these are the transverse frequencies.", "Each element's frequency in cm⁻¹, if one of its atoms moved in every primitive cell, all in step, with the other atoms held, as a root mean square over sites and directions: Li 147 and Br 43. That leaves out the forces between an atom and its own copies, the nearest 3.8 Å away, so an atom that moved alone could be far faster. The root mean square of all the frequencies at Γ, with the three acoustic ones as zero, is 108 cm⁻¹."]}, "run_times": {"this_calculation": ["VASP, MS2 forces in one displaced cell for Γ phonons, 4 runs (2 atoms, 6×6×6 k-mesh): 14 to 22 s each on 16 vCPUs, summing to 69 s."]}}